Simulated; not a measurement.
{"formula": "Sc2V3O8", "space_group": "P-1", "property": "refractive index and optical absorption", "method": {"name": "r²SCAN+U by independent particles, moved to HSE06's gap, without excitons, local fields, phonons or spin–orbit coupling", "program": "dft", "known_error": "We have no test on magnets, and in our tests on 54 other crystals with direct gaps over 1.2 eV, it missed the refractive index measured below the gap by 3% on average."}, "notes": ["In a magnet one shift for all transitions is crude, and those within an ion's own shell, which colour many such crystals, are missing.", "HSE06 can hold up moments and open a false gap in a compound that is really a metal, as many with one d electron or a mixed valence are.", "The onsets share the error of HSE06's gap. In our tests on seven magnetic oxides of Ti or V, HSE06's gap was 0.9 to 2.2 eV wider than the measured one.", "The remaining notes are on the crystal's structure and ground state.", "In our tests on oxides, the gap in r²SCAN with a U missed measured ones by 0.5 eV on average, and was about as often too wide as too narrow.", "r²SCAN+U can choose the wrong magnetic order, or give one to a crystal that really has none.", "With a U, an order of the d orbitals can distort a crystal far more than it really does."], "caution": "The crystal's structure or ground state is in some doubt; see the notes after the results.", "structure": {"cell": {"a": 4.981, "b": 5.753, "c": 6.01, "alpha": 118.35, "beta": 107.87, "gamma": 90.23}, "sites": [["Sc", "2i", 0.1648, 0.7305, 0.4632], ["V", "1a", 0, 0, 0], ["V", "2i", 0.4979, 0.7361, 0.0088], ["O", "2i", 0.0917, 0.1135, 0.7626], ["O", "2i", 0.0919, 0.6477, 0.7621], ["O", "2i", 0.4139, 0.6191, 0.2195], ["O", "2i", 0.4313, 0.1157, 0.2154]], "relaxed_in": "r²SCAN+U (U = 1 eV on V)", "starting_structure": "a calculated one from the Alexandria database"}, "values": {"refractive_index_at_long_wavelengths": 2.36, "electronic_permittivity": 5.59, "refractive_index_at_589_nm": 3.12, "refractive_index_at_589_nm_by_polarisation": {"at 44° from c": 2.34, "at 18° from a": 2.57, "at 5° from b": 4.42}, "birefringence_at_long_wavelengths": 0.43, "birefringence_at_589_nm": 2.075, "abbe_number": null, "onset_of_direct_absorption_at_1_per_μm_eV": 2.02, "onset_above_band_gap_eV": 0.04, "onset_of_direct_absorption_at_10_per_μm_eV": 2.11, "direct_absorption_at_589_nm_per_μm": 9.6, "efficiency_of_an_ideal_solar_cell_0.5_μm_thick_by_direct_absorption_percent": 21.7}, "ground_state": {"method": "r²SCAN+U", "program": "dft", "energy_above_hull_meV_per_atom": 9, "magnetic_order": "antiferromagnetic", "kind_of_order_is_decided_in_this_method": false}, "notes_on_the_results": {"notes": ["Every transition is moved up by 0.95 eV, which makes the least direct gap 2.02 eV, as in HSE06. The band gap in HSE06 is 1.98 eV, and without phonons nothing is absorbed between the two.", "The transition across r²SCAN+U's least direct gap is weak: its Kane energy 2|p|²/m is 0.11 eV, as a mean over polarisations. No transition at that point up to 3.0 eV higher has a mean Kane energy of 1 eV. But absorption is strong just above that gap, so the transition across the least direct gap doesn't describe the edge.", "Some polarisation reaches 1 per μm at 2.02 eV, and at 2.24 eV all of them do, a spread of 0.22 eV.", "Up to 9 eV, the mean ε₂, smoothed, has peaks of 5.5 at 2.4 eV and 0.59 at 3.5 eV.", "Light of 589 nm lies above the direct gap, so the index there is the real part of a complex one, which we haven't tested and which can change fast with the wavelength. The mean index doesn't rise from 656 nm to 486, where it is 2.74 and 1.98, so it has no Abbe number.", "The mean indices, the absorption, its onsets and the efficiency are from n and k averaged over the three principal polarisations, whose permittivities are the eigenvalues of the complex tensor. The electronic permittivity is the mean of those eigenvalues in the static limit, and so needn't be the mean index squared. At 589 nm the three polarisations have indices of 2.35, 2.59 and 4.41, and coefficients 4πk/λ of 0.14, 0.49 and 28 per μm. The principal polarisations aren't all linear here, so their indices differ from those of linear ones, which give the birefringence. The onsets that are given for single polarisations are for linear ones, which needn't be these. Where the polarisations differ much, a real film or powder can be far from their mean, depending on its grains' size and orientation.", "Sunlight (AM1.5G) offers 15.0 mA/cm² above the band gap of 1.98 eV, of which a film 500 nm thick on a mirror, with no reflection at its front, absorbs 14.0. With only the radiative loss of a perfect absorber with that gap, a film's efficiency would be 21.7%.", "The remaining notes are on the crystal's structure and ground state.", "The crystal's relaxation began in space group C2/m with 13 atoms in the primitive cell, and didn't keep that symmetry.", "The magnetic order is undecided, since an order in a larger cell might lie lower by a rougher run, and the search that included it couldn't be completed.", "Against the structure on which the magnetic orders were first compared, the lowest one's relaxation shifts atoms by up to 0.06 Å."]}, "run_times": {"this_property": ["HSE06 single point with band energies (26 atoms, 30 k-points, bands at 2 k-points, spin-polarised): 5.5 min on 16 vCPUs (AMD EPYC).", "r²SCAN+U single point with independent-particle optics, 2 runs (26 atoms, 144 k-points, spin-polarised): 78 s (1 k-point for the optics, 82 empty bands) and 30 min (117 empty bands) on 16 vCPUs (AMD EPYC).", "Together these used 9.9 vCPU-hours."]}}